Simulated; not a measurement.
{"formula": "HfNi2ZnSb2", "space_group": "I-42d", "property": "band gap", "method": {"name": "HSE06, without phonons or spin–orbit coupling, but for the values that name the coupling", "program": "dft", "known_error": "In our tests HSE06 closed several narrow gaps, of up to 0.3 eV, and an optical one of 0.75 eV. A zero can also be false where the real crystal has a lower symmetry."}, "structure": {"cell": {"a": 6.002, "c": 12.028}, "sites": [["Hf", "4a", 0, 0, 0], ["Ni", "8d", 0.2465, 0.25, 0.125], ["Zn", "4b", 0, 0, 0.5], ["Sb", "8c", 0, 0, 0.254]], "relaxed_in": "r²SCAN", "starting_structure": "a guess, made by putting other elements into another crystal's structure, and relaxing or resizing it with learned potentials"}, "values": {"band_gap_eV": 0.0, "band_gap_with_spin_orbit_eV": 0.0}, "ground_state": {"method": "r²SCAN", "program": "dft", "energy_above_hull_meV_per_atom": 9, "band_gap_eV": 0.0, "band_gap_with_spin_orbit_eV": 0.0, "magnetic_order": "none"}, "notes_on_the_results": {"notes": ["The valence and conduction bands overlap, by at least 0.13 eV.", "When HSE06 is made self-consistent with spin–orbit coupling, any gap is still under 0.05 eV."]}, "run_times": {"this_property": ["HSE06 single point with band energies (12 atoms, 75 k-points, bands at 2 k-points): 42 s on 16 vCPUs (AMD EPYC).", "HSE06+SOC single point with band energies (12 atoms, 75 k-points, bands at 1 k-point): 4.8 min on 32 vCPUs (AMD EPYC).", "Together these used 2.7 vCPU-hours."]}}